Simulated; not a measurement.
{"formula": "NiAl", "space_group": "Pm-3m", "property": "an error bar on a formation energy", "method": {"name": "BEEF-vdW's ensemble, starting from the crystal as relaxed in r²SCAN", "program": "VASP 6.6.1", "settings": {"compare": "elements"}, "run_in": "BEEF-vdW", "as_run": ["Energies in BEEF-vdW, by VASP. Each spread is one standard deviation over its ensemble of functionals, with the structures and densities held.", "The crystal was relaxed again in BEEF-vdW, without spin, as its ground state had no moments, and its volume grew by 4.0%."], "by_quantity": ["formation energy: BEEF-vdW, with its ensemble's spread"], "in_general": "The crystal, its elements and competing phases are relaxed in BEEF-vdW, a trained functional with an ensemble of variants (Wellendorff et al., 2012). Of our 124 nonmagnetic compounds, 65% had a measured enthalpy within one spread. BEEF-vdW's formation enthalpies were 0.18 eV per atom too shallow for insulators, 0.12 for carbides, nitrides and borides, and about right for intermetallics. The spread misses errors that all variants share, as in NiO. VASP gives the energies, their parts, forces and stresses, and ASE makes the ensemble's members from the parts. Our own scripts step the structures to their minima, take differences between phases, and work out the members' spread and shares."}, "notes": ["Energies in BEEF-vdW, by VASP. Each spread is one standard deviation over its ensemble of functionals, with the structures and densities held.", "It wasn't set against any competing phase."], "values": {"formation_energy_in_BEEF-vdW_in_eV_per_atom": -0.659, "spread_of_the_formation_energy_over_BEEF-vdW's_ensemble_in_eV_per_atom": 0.062}, "structure": {"cell": {"a": 2.863}, "sites": [["Ni", "1a", 0, 0, 0], ["Al", "1b", 0.5, 0.5, 0.5]], "relaxed_in": "r²SCAN", "starting_structure": "a measured one from the Crystallography Open Database"}, "notes_on_the_results": {"notes": ["The crystal was relaxed again in BEEF-vdW, without spin, as its ground state had no moments, and its volume grew by 4.0%.", "Formation energy: −0.659 eV per atom, with a spread of 0.062, from ferromagnetic fcc Ni (space group Fm-3m) and fcc Al (space group Fm-3m)."], "on_the_method": {"uncertainty_of_the_calculation": {"formation energy": "0.06 eV per atom"}}}, "run_times": {"this_calculation": ["VASP, BEEF-vdW single point (2 atoms, 256 k-points, light settings): 15 s on 16 vCPUs (AMD EPYC).", "The learned potential PET-OMat, finite-difference Hessian to precondition DFT's relaxation, 2 runs (2 atoms): 7 to 9 s each on 4 vCPUs (AMD EPYC).", "VASP, BEEF-vdW relaxation, 2 runs (2 atoms, 3 steps): 44 s (2,048 k-points) and 52 s (4,394 k-points) on 16 vCPUs (AMD EPYC).", "VASP, BEEF-vdW single point with its error ensemble, 3 runs: from 16 s (1 atom, 19×19×19 k-mesh) to 40 s (1 atom, 21×21×21 k-mesh, spin-polarised) on 16 vCPUs (AMD EPYC), summing to 81 s.", "Together these used 52 vCPU-minutes."]}}